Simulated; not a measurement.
{"formula": "ZrTiSe", "space_group": "P4/nmm", "property": "orbital make-up of the electronic states", "method": {"name": "r²SCAN, with Löwdin's projections of the states", "program": "our DFT code", "known_error": "In our tests on 61 crystals, our DFT code and VASP agreed within 0.05 eV on a centre and 1 point on a share nine times in ten, but another choice of orbitals often changes a share by 10 to 60% of itself, and typically moves a centre by 0.1 eV, or by 0.3 for an early metal's d and 0.7 for a metal's p."}, "notes": ["Our DFT code projects the states on free atoms' orbitals, made orthogonal by Löwdin's method, and our own script averages over energy, so counts and shares are approximate.", "A shell's centre is the mean energy of the middle 80% of its filled states, over all its element's atoms, and its marks are the means around their 10% and 90% points. Its count includes its share of the bonds, so a formally empty shell has one too.", "Energies are from the Fermi level, and states are counted down to −17 eV. A shell may have gaps between its marks, so its centre is a mean and needn't be a level. Weight in a distant band can pull a mark far out, and the centre too.", "Densities of states are of both spins, and are converged to about 5%, except beside narrow peaks and in dips. Those at the Fermi level are averaged over about 0.1 eV, so beside a steep edge they take in its tail.", "The rest of the states lies in shells that aren't named, such as most elements' outer s, or in no orbital, as between the atoms. Most metals' empty p shells aren't projected on, so their neighbours' counts and shares take in part of that weight.", "These states are calculated without spin–orbit coupling, which would split Se 4p."], "structure": {"origin_choice": 2, "cell": {"a": 3.658, "c": 8.93}, "sites": [["Zr", "2c", 0.25, 0.25, 0.233], ["Ti", "2c", 0.25, 0.25, 0.5581], ["Se", "2c", 0.25, 0.25, 0.8656]], "relaxed_in": "r²SCAN", "starting_structure": "a calculated one from the Alexandria database"}, "values": {"filled_shells": {"Zr 4d": {"electrons_per_atom": 3.1, "centre_eV": -2.72, "lower_mark_eV": -7.5, "upper_mark_eV": -0.7}, "Ti 3d": {"electrons_per_atom": 2.9, "centre_eV": -1.29, "lower_mark_eV": -2.7, "upper_mark_eV": -0.5}, "Se 4p": {"electrons_per_atom": 4.6, "centre_eV": -4.97, "lower_mark_eV": -6.6, "upper_mark_eV": -3.1}}, "states_at_the_fermi_level_per_eV_per_atom": 0.47, "mean_states_per_eV_per_atom_in_ranges_from_the_fermi_level": {"−1.5 to 0 eV": 0.75, "−0.3 to 0 eV": 0.37, "0 to 0.3 eV": 0.45, "0 to 1.5 eV": 1.06}, "shares_at_the_fermi_level_percent": {"Ti 3d": 45, "Zr 4d": 44, "Se 4p": 5, "the rest": 6}, "states_at_the_fermi_level_per_eV_per_atom_of_its_element": {"Zr 4d": 0.61, "Ti 3d": 0.63, "Se 4p": 0.071}}, "ground_state": {"method": "r²SCAN", "program": "our DFT code", "energy_above_hull_meV_per_atom": 67, "magnetic_order": "none"}, "notes_on_the_results": {"notes": ["Within 1.5 eV of the Fermi level the density of states, per eV and atom and averaged over about 0.1 eV, is highest (1.66) at +0.45 eV. It stays above half of that from +0.28 to +1.38 eV. Within 1.5 eV of the Fermi level it is lowest (0.28) at −0.30 eV."]}, "run_times": {"this_property": ["Our DFT code, r²SCAN single point with density of states (6 atoms, 400 k-points, 2,592-point k-mesh for the density of states): 47 s on 4 vCPUs (Intel Xeon)."]}}